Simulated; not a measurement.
{"formula": "Nd3AgSiS7", "space_group": "P6_3", "property": "Bader charges", "method": {"name": "r²SCAN, with Bader's analysis of the density", "program": "our DFT code", "known_error": "In our tests on ten compounds of lanthanides with 4f in the core, our DFT code's charge on the lanthanide was 0.03 to 0.08 e higher than VASP's, and no other element's differed by more."}, "notes": ["Sites are numbered by element in the order of the structure's list, and are given only where an element's atoms differ by 0.05 e or more.", "A Bader charge is not an oxidation state: in a salt it's usually smaller, and in an alloy it also counts how the atoms share the space.", "Our own script averages the atoms' charges, and gives any maximum of the density on a bond between two like atoms of a non-metal or metalloid to those atoms.", "The remaining notes are on the crystal's structure and ground state.", "Nd is calculated as trivalent, with its 4f electrons held in the core, so their moment and levels are left out. Its PAW file is pslibrary's, regenerated with an added f projector that was set by agreement with VASP.", "r²SCAN puts Cu's and Ag's filled d levels too high, so such a compound's gap is typically 0.6 to 1.1 eV too narrow, and can close."], "structure": {"cell": {"a": 10.33, "c": 5.756}, "sites": [["Ag", "2a", 0, 0, 0], ["Nd", "6c", 0.1228, 0.3598, 0.4626], ["Si", "2b", "1/3", "2/3", 0.8732], ["S", "2b", "1/3", "2/3", 0.2383], ["S", "6c", 0.09, 0.2673, 0.9762], ["S", "6c", 0.1163, 0.5915, 0.7289]], "relaxed_in": "r²SCAN", "starting_structure": "a calculated one from the Materials Project"}, "values": {"mean_charges_e": {"Ag": 0.24, "Nd": 1.99, "Si": 2.71, "S": -1.27}, "charges_of_unlike_sites_e": {"S1": -1.39, "S2": -1.16, "S3": -1.35}, "mean_basin_volumes_Å3": {"Ag": 17.5, "Nd": 18.9, "Si": 5.4, "S": 26.6}}, "ground_state": {"method": "r²SCAN", "program": "our DFT code", "energy_above_hull_meV_per_atom": 0, "magnetic_order_without_4f_moments": "none"}, "run_times": {"this_property": ["Our DFT code, r²SCAN single point with Bader charges (24 atoms, 112 k-points): 28 s on 16 vCPUs (AMD EPYC)."]}}